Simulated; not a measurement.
{"formula": "BaCuTeO6", "space_group": "P312", "property": "a calculation that gave no result", "of": {"calculation": "the phonons' Boltzmann equation", "settings": {"functional": "r2SCAN", "temperature": 300, "grain": 100}}, "method": {"name": "the phonons' Boltzmann equation, for the crystal as relaxed in r²SCAN", "program": "dft"}, "notes": ["The remaining notes are on the crystal's structure and ground state.", "r²SCAN can choose the wrong magnetic order, or give one to a crystal that really has none."], "caution": "The crystal's structure or ground state is in some doubt; see the notes after the results.", "structure": {"cell": {"a": 5.13, "c": 5.817}, "sites": [["Ba", "1a", 0, 0, 0], ["Cu", "1d", "1/3", "2/3", 0.5], ["Te", "1f", "2/3", "1/3", 0.5], ["O", "6l", 0.386, 0.0019, 0.688]], "relaxed_in": "r²SCAN", "starting_structure": "a calculated one from the Alexandria database"}, "ground_state": {"method": "r²SCAN", "program": "dft", "energy_above_hull_meV_per_atom": 67, "magnetic_order": "antiferromagnetic"}, "notes_on_the_results": {"notes": ["The conductivity isn't settled, since in 2 of the first 2 pairs of displaced supercells the electrons settled with other magnetic moments than the crystal's at rest.", "The remaining notes are on the crystal's structure and ground state.", "A distortion to a lower symmetry strains the crystal by up to 2.1% and shifts atoms by up to 0.09 Å, which is averaged out in the structure that is given.", "Without a U, the gap in r²SCAN of a compound with moments on an open d shell can be several times too narrow."]}, "run_times": {"this_calculation": ["Drawing of randomly displaced supercells: 3 s on 4 vCPUs (AMD EPYC).", "r²SCAN single point, 4 runs (spin-polarised): from 68 s (54 atoms, 36 k-points) to 1.9 min (90 atoms, 15 k-points) on 16 vCPUs, summing to 6.3 min.", "Together these used 1.7 vCPU-hours."]}}